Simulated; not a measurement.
{"formula": "LaNi2Al2", "space_group": "P4/nmm", "property": "optical response and colour of a metal", "method": {"name": "r²SCAN", "program": "dft", "known_error": "In our tests on 21 metals, its reflectance near 633 nm missed the measured one by 4 percentage points in the median, but by 19 to 28 in copper, TiN and AuAl₂, and in an earlier test by 38 in VN."}, "notes": ["The spectrum is that of independent particles, without local fields or spin–orbit coupling. The free electrons' damping isn't calculated, but taken as 0.1 eV. The transitions between bands are smeared by 0.1 eV, and their lifetimes, which would smooth peaks and dips, are left out.", "A reflectance is a flat surface's at normal incidence, and the colour is that of its mirror reflection in daylight. They and ε are means over polarisations. The film is free-standing and has that mean ε, and the sunlight is AM1.5G. The sphere is far smaller than the wavelength, and a value for a range is a mean over photon energy.", "r²SCAN misplaces the f levels of La, so the transitions from or to them are unreliable.", "The lowest plasmon is taken as the first energy at which ε₁ rises through zero with an ε₂ under 2, or under 5 if that zero is sharp. The strongest peak of energy loss can lie far higher. Over 8 eV ε₁ often grazes zero, so the plasmon can be many eV wide, and another zero could have counted. Its energy hasn't been tested against measurement."], "values": {"unscreened_plasma_energy_of_free_electrons_eV": 4.04, "least_unscreened_plasma_energy_over_polarisations_eV": 2.58, "polarisation_of_plasmon_and_onset": "across c", "lowest_plasmon_eV": 13.55, "interband_onset_eV": null, "reflectance_percent": {"450 nm": 51, "550 nm": 56, "633 nm": 61, "650 nm": 60}, "permittivity_at_633_nm": {"ε1": -7.2, "ε2": 17}, "interband_ε2": {"0.5 eV": 98, "0.75 eV": 55, "1 eV": 33, "1.25 eV": 22, "1.5 eV": 18, "2 eV": 16, "3 eV": 9.3, "5 eV": 7.2}, "plasmonic_quality_−ε1/ε2_at_633_nm": 0.43, "colour_CIELAB": {"L*": 80, "a*": 2, "b*": 5, "C*": 5}, "sunlight_absorbed_by_an_opaque_piece_percent": 37, "daylight_through_a_10_nm_film_percent": 30, "width_of_hyperbolic_range_eV": 0.0, "absorption_of_a_small_sphere_in_water_um2_per_um3": {"400 to 700 nm": 21, "700 to 1350 nm": 5.7}, "mean_interband_ε2_from_800_to_2500_nm": 40}, "structure": {"origin_choice": 2, "cell": {"a": 4.254, "c": 9.732}, "sites": [["La", "2c", 0.25, 0.25, 0.2423], ["Ni", "2a", 0.75, 0.25, 0], ["Ni", "2c", 0.25, 0.25, 0.6312], ["Al", "2b", 0.75, 0.25, 0.5], ["Al", "2c", 0.25, 0.25, 0.8856]], "relaxed_in": "r²SCAN", "starting_structure": "a calculated one from the Alexandria database"}, "ground_state": {"method": "r²SCAN", "program": "dft", "energy_above_hull_meV_per_atom": 75, "magnetic_order": "none"}, "notes_on_the_results": {"notes": ["The free electrons' plasma energy is 4.04 eV (4.6 across c and 2.6 along c). The plasmon is given for light polarised across c, where the crystal conducts best. That polarisation's ε₁ first rises through zero at 4.11 eV, but with an ε₂ of 6.7 that is too damped to count as a plasmon. The lowest zero that is sharp, or has little loss, is the plasmon at 13.55 eV.", "For light polarised across c, the ε₂ of the transitions between bands is already over 1 at 0.3 eV, the lowest energy that is looked at, so no onset is given. A clear window, in which it stays under 1 just above the plasmon, is looked for only where the plasmon lies under 5 eV.", "At 633 nm, depending on the polarisation, it reflects 62% across c and 59% along c, a contrast of 3 points.", "The absorption of a small sphere of it in water has no strong, clear peak between 0.5 and 5 eV, but rises to 73 μm² per μm³ by 5 eV. The sphere's plasmon needs ε₁ near −3.5 and a small ε₂.", "From 4.25 eV to 4.58 eV, ε₁ is negative for one polarisation and positive for another, and that is the widest of several such stretches. But to count as hyperbolic it has to be larger in size than ε₂ in both, and no such range is 0.05 eV wide. Within that stretch it comes nearest at 4.40 eV, where ε is 0.71 + 7.5i across c and −0.88 + 8.6i along c."]}, "run_times": {"this_property": ["r²SCAN single point with independent-particle optics (10 atoms, 384 k-points, 192-point k-mesh for the optics, 155 bands, k·p interpolation between the k-points): 84 s on 4 vCPUs (AMD EPYC)."]}}